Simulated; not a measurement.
{"formula": "Sr2USe4", "space_group": "Pbam", "property": "relaxed structure and formation energy", "method": {"name": "r²SCAN+rVV10", "program": "dft", "known_error": "On compounds of Pa to Cm in our tests, with or without rVV10, it missed over 50 measured formation enthalpies by 0.07 to 0.08 eV per atom and 147 volumes by 2.2% on average. Its competing phases and elements may have used any of our builds. Put on one zero, their energies agreed within 0.13 meV per atom in nine of ten, but about one magnetic run in fifty ended in another state."}, "notes": ["A learned potential took the relaxation's first steps, and DFT finished it. No distortion of lower symmetry was looked for, except any that an order of spins or orbitals brings, so the crystal may be unstable against one.", "The values with spin–orbit coupling rest on a further run, with no atom moved and the spins started along c. All the others leave it out. With Pa to Cm we haven't tested the coupling's effect on the formation energy against measurement, and it can differ much between functionals and between programs.", "The hull is built from a list of measured and predicted phases of these elements, in the same method. Most of those were relaxed by a learned potential and then loosely by DFT, which in a few left the potential's cell as it was.", "In our tests the cohesive energies of Th to Cm missed by up to 1 eV per atom.", "A label such as Se1 counts that element's sites, in the structure's order.", "Our list of phases has no other structure of this formula, so none was compared.", "A partly filled 5f shell has several states in r²SCAN, and a calculation can end in one that is up to 0.1 eV per atom above the lowest, with another gap and another ranking of the magnetic orders.", "The moments on uranium are the spins alone, without the orbital moment, which opposes the spin and is usually as large or larger. The real moments on uranium, and their order, may be quite different, or they may vanish.", "Uranium has no stable isotope, so this crystal is radioactive.", "With spin–orbit coupling a gap in r²SCAN+rVV10 is usually too narrow, so it needn't be nearer the real one than the gap without.", "r²SCAN+rVV10 can choose the wrong magnetic order, or give one to a crystal that really has none."], "caution": "Some of these results are doubtful; see the notes after them.", "values": {"formation_energy_eV_per_atom": -2.017, "energy_above_hull_meV_per_atom": 19, "cohesive_energy_eV_per_atom": 4.97, "band_gap_eV": 0.6, "gap_is_direct": false, "least_direct_gap_eV": 0.87, "density_g_per_cm3": 5.77, "volume_Å3_per_atom": 29.97, "magnetic_order": "antiferromagnetic", "kind_of_order_is_decided_in_this_method": false, "net_moment_μB_per_formula_unit": 0.0, "formation_energy_with_spin_orbit_eV_per_atom": -2.017, "band_gap_with_spin_orbit_eV": 0.5, "dimensions_of_bonding": 3, "is_polar": false, "nearest_neighbours_Å": {"U–Se": 2.78, "Sr–Se": 3.08}, "neighbours": {"Sr": "7 Se at 3.08 to 3.53 Å", "U": "6 Se (2 at 2.78 and 4 at 2.90 Å) [USe₆ octahedron, angles 82 to 98°]", "Se1": "2 U at 2.90 Å and 3 Sr (1 at 3.18, 1 at 3.20 and 1 at 3.53 Å)", "Se2": "1 U at 2.78 Å and 4 Sr (2 at 3.08 and 2 at 3.09 Å)"}, "lowest_mixture_of_other_formulas": [{"formula": "SrU2Se5", "space_group": "P2_1/c", "share_of_atoms": 0.571, "formation_energy_eV_per_atom": -1.772, "structure_is_by_analogy": true}, {"formula": "SrSe", "space_group": "Fm-3m", "share_of_atoms": 0.429, "formation_energy_eV_per_atom": -2.388, "structure_is_from": "the Materials Project"}], "energy_above_that_mixture_meV_per_atom": 19}, "structure": {"cell": {"a": 7.658, "b": 12.487, "c": 4.388}, "sites": [["Sr", "4g", 0.088, 0.3169, 0], ["U", "2b", 0, 0, 0.5], ["Se", "4g", 0.2345, 0.0488, 0], ["Se", "4h", 0.1319, 0.7928, 0.5]], "relaxed_in": "r²SCAN+rVV10", "before_relaxation": {"source": "a calculated one from the Alexandria database", "space_group": "Pbam", "cell": {"a": 7.715, "b": 12.689, "c": 4.385}, "sites": [["Sr", "4g", 0.0889, 0.3171, 0], ["U", "2b", 0, 0, 0.5], ["Se", "4g", 0.2323, 0.0477, 0], ["Se", "4h", 0.1298, 0.7939, 0.5]]}}, "notes_on_the_results": {"notes": ["Through its 7 Se, Sr shares faces with 2 Sr, edges with 3 Sr and 4 U, and corners with 6 Sr and 2 U. Through its 6 Se, U shares edges with 8 Sr and 2 U, and corners with 4 Sr.", "The formation energy is relative to fcc Sr (ferromagnetic in r²SCAN+rVV10, unlike the real metal; the moments lower that metal by about 8 meV per Sr atom), α-U and trigonal Se.", "The relaxed crystal is itself among the listed phases, one from Alexandria.", "The magnetic order is undecided, since the lowest states are too close to rank with confidence.", "The gap depends on the order: in r²SCAN+rVV10 and on the same k-points, another state, with a net moment of 2.0 μB per formula unit, has a gap that is 0.08 eV narrower.", "The band gap is indirect, from the zone-boundary point k = (0.5, 0.5, 0) to the zone-boundary point k = (0.5, 0, 0.5). The least direct gap lies at the zone-boundary point k = (0.5, 0, 0.5). r²SCAN puts the filled 5f levels of uranium too high and the empty ones too low, so the real gap may be much wider than r²SCAN's. Here k is in the reciprocal axes of the conventional cell."]}, "run_times": {"relaxation_and_ground_state": ["The learned potential PET-OMat, first guess at the structure, which DFT may not use (14 atoms): 8 s on 4 vCPUs (Intel Xeon).", "r²SCAN+rVV10 single point, 6 runs (14 atoms): from 17 s (30 k-points, light settings) to 71 s (30 k-points, spin-polarised) on 4 vCPUs (Intel Xeon), summing to 4.9 min.", "r²SCAN+rVV10 single point, 9 runs (spin-polarised): from 12 s (14 atoms, 30 k-points, light settings) to 2.0 min (28 atoms, 48 k-points) on 16 vCPUs, summing to 6.7 min.", "r²SCAN+rVV10 relaxation, 3 runs (spin-polarised): from 5.7 min (14 atoms, 48 k-points, 7 steps) to 17 min (28 atoms, 24 k-points, 5 steps) on 16 vCPUs (Intel Xeon), summing to 30 min.", "r²SCAN+rVV10 single point, 2 runs (28 atoms, 48 k-points, spin-polarised): 13 to 14 min each on 16 vCPUs (Intel Xeon).", "r²SCAN+rVV10 single point with band energies, 4 runs (14 atoms, spin-polarised): from 21 s (30 k-points, bands at 14 k-points) to 2.2 min (135 k-points, bands at 119 k-points) on 16 vCPUs (Intel Xeon), summing to 4.7 min.", "r²SCAN+rVV10+SOC single point with band energies, 2 runs (14 atoms, 30 k-points): 40 s (with a search for the band edges over many further k-points) and 1.7 min (bands at 14 k-points) on 16 vCPUs.", "Together these used 19 vCPU-hours."]}}